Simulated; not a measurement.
{"formula": "Sr3CdF8", "space_group": "I4/mmm", "property": "effective masses", "method": {"name": "r²SCAN without spin–orbit coupling or phonons, as the bare bands' conductivity masses, averaged over each edge's carriers at 300 K", "program": "The DFT code and BoltzTraP2 26.3.1", "known_error": "We have no test on bands as narrow as its holes', whose masses depend strongly on the functional, and whose real carriers often hop as small polarons, while in our tests the electrons' masses of 12 semiconductors were 8% off HSE06's."}, "notes": ["A carrier's mass is the harmonic mean over directions.", "The distance to the next band is the least at one k-point, among the states within 0.1 eV of the edge.", "Coordinates of k are in the reciprocal axes of the conventional cell.", "The remaining notes are on the crystal's structure and ground state.", "The gap of a halide in r²SCAN is typically 25 to 35% too narrow, by our tests."], "structure": {"cell": {"a": 5.693, "c": 11.364}, "sites": [["Sr", "2a", 0, 0, 0], ["Sr", "4d", 0, 0.5, 0.25], ["Cd", "2b", 0, 0, 0.5], ["F", "16m", 0.2419, 0.2419, 0.3785]], "relaxed_in": "r²SCAN", "starting_structure": "a calculated one from the Alexandria database"}, "values": {"electron_mass_mₑ": 0.62, "electron_masses_by_direction_mₑ": {"in the ab plane": 0.6, "along c": 0.66}, "electron_density_of_states_mass_mₑ": 0.61, "effective_density_of_conduction_states_at_300_K_per_cm3": 1.2e+19, "conduction_bottom_at": "Γ", "distance_to_the_next_conduction_band_eV": 2.73, "hole_mass_mₑ": 5.3, "hole_masses_by_direction_mₑ": {"in the ab plane": 4.2, "along c": 11}, "hole_density_of_states_mass_mₑ": 16, "effective_density_of_valence_states_at_300_K_per_cm3": 1.5e+21, "valence_top_at": "near k = (0, 0, 0.61)", "distance_to_the_next_valence_band_eV": 0.0}, "ground_state": {"method": "r²SCAN", "program": "dft", "energy_above_hull_meV_per_atom": 17, "magnetic_order": "none"}, "run_times": {"this_property": ["r²SCAN single point with band energies, 2 runs (12 atoms, 75 k-points): 9 s (bands at 1 k-point) and 16 s (bands at 38 k-points) on 4 vCPUs (Intel Xeon).", "r²SCAN single point with band energies, 4 runs (12 atoms, 75 k-points): from 12 s to 35 s (both of those: bands at 320 k-points) on 16 vCPUs (Intel Xeon), summing to 93 s.", "BoltzTraP2, band interpolation and Boltzmann transport (12 atoms, 11 bands, 463 irreducible k-points): 5 s on 4 vCPUs (AMD EPYC).", "Together these used 27 vCPU-minutes."]}}